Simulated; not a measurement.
{"formula": "Ni3Te2", "space_group": "P2_1/m", "property": "shifts of the vibrations at Γ with pressure", "method": {"name": "harmonic modes at Γ, from force constants by perturbation theory in r²SCAN, in cells with 2% less and more volume, with the shape and atoms relaxed", "program": "The DFT code, with our own scripts for the modes and their slopes", "known_error": "In our only test on a metal, Sb, the slope was nearly twice the measured one, while in 14 insulators without moments, half of 62 measured slopes, all under 10 cm⁻¹ per GPa, were met within 0.4."}, "notes": ["A Grüneisen parameter is −d ln ν/d ln V, and a slope is that times the frequency over the bulk modulus, both at zero pressure and 0 K.", "In our tests, two codes' Grüneisen parameters differed by up to 0.15 for lines above 170 cm⁻¹, and mostly by up to 0.4 for those from 90 to 150, and none under 90 was compared. For a line near 90 cm⁻¹ that pressure softens fast, they were −5.9 and −4.4.", "In our tests on 20 non-magnetic metals in r²SCAN, 1.5 times the k-points along each axis changed the highest line's Grüneisen parameter by 3% or less in 18, and by 10 and 14% in the other two.", "The cell's angles change too, so the axes' changes needn't add up to the volume's.", "The k-points can move a metal's low modes far: in our tests a denser mesh raised one by half in one metal, and made a large imaginary one real in another.", "The values leave out spin–orbit coupling.", "The remaining notes are on the crystal's structure and ground state.", "A real form can lie above another if it is made at high pressure or temperature. DFT can also misrank two forms, as r²SCAN puts rutile above anatase, and hcp Co above bcc."], "caution": "Some of these results are doubtful; see the notes after them.", "structure": {"cell": {"a": 6.075, "b": 3.787, "c": 7.534, "beta": 91.09}, "sites": [["Ni", "2e", 0.0096, 0.25, 0.3723], ["Ni", "2e", 0.2891, 0.25, 0.6338], ["Ni", "2e", 0.9915, 0.25, 0.8743], ["Te", "2e", 0.714, 0.25, 0.6169], ["Te", "2e", 0.7265, 0.25, 0.1221]], "relaxed_in": "r²SCAN", "starting_structure": "a measured one from the Crystallography Open Database"}, "values": {"highest_mode_slope_cm-1_per_GPa": 4.0, "highest_mode_gruneisen_parameter": 1.3, "least_gruneisen_parameter_of_modes_from_50_cm-1": 0.55, "modes": [{"frequency_cm-1": 77, "symmetry": "Bg", "allowed_in": "Raman", "gruneisen_parameter": 2.0, "slope_cm-1_per_GPa": 2.1, "kinetic_energy_and_motion": "Te 63%, Ni 37%"}, {"frequency_cm-1": 82, "symmetry": "Bu", "allowed_in": "infrared", "gruneisen_parameter": 1.6, "slope_cm-1_per_GPa": 1.7, "kinetic_energy_and_motion": "Ni 59%, Te 41%"}, {"frequency_cm-1": 83, "symmetry": "Ag", "allowed_in": "Raman", "gruneisen_parameter": 1.6, "slope_cm-1_per_GPa": 1.7, "kinetic_energy_and_motion": "Ni 50%, Te 50%"}, {"frequency_cm-1": 85, "symmetry": "Au", "allowed_in": "infrared", "gruneisen_parameter": 1.9, "slope_cm-1_per_GPa": 2.1, "kinetic_energy_and_motion": "Te 76%, Ni 24%"}, {"frequency_cm-1": 92, "symmetry": "Ag", "allowed_in": "Raman", "gruneisen_parameter": 1.9, "slope_cm-1_per_GPa": 2.2, "kinetic_energy_and_motion": "Te 72%, Ni 28%"}, {"frequency_cm-1": 93, "symmetry": "Bg", "allowed_in": "Raman", "gruneisen_parameter": 1.5, "slope_cm-1_per_GPa": 1.9, "kinetic_energy_and_motion": "Te 78%, Ni 22%"}, {"frequency_cm-1": 108, "symmetry": "Bu", "allowed_in": "infrared", "gruneisen_parameter": 1.4, "slope_cm-1_per_GPa": 1.9, "kinetic_energy_and_motion": "Ni 52%, Te 48%"}, {"frequency_cm-1": 110, "symmetry": "Ag", "allowed_in": "Raman", "gruneisen_parameter": 1.6, "slope_cm-1_per_GPa": 2.3, "kinetic_energy_and_motion": "Ni 61%, Te 39%"}, {"frequency_cm-1": 124, "symmetry": "Ag", "allowed_in": "Raman", "gruneisen_parameter": 2.0, "slope_cm-1_per_GPa": 3.3, "kinetic_energy_and_motion": "Ni 72%, Te 28%; stretches Ni–Te"}, {"frequency_cm-1": 136, "symmetry": "Au", "allowed_in": "infrared", "gruneisen_parameter": 1.6, "slope_cm-1_per_GPa": 2.8, "kinetic_energy_and_motion": "Ni 95%; stretches Ni–Te"}, {"frequency_cm-1": 137, "symmetry": "Bu", "allowed_in": "infrared", "gruneisen_parameter": 1.7, "slope_cm-1_per_GPa": 3.1, "kinetic_energy_and_motion": "Ni 54%, Te 46%"}, {"frequency_cm-1": 140, "symmetry": "Bg", "allowed_in": "Raman", "gruneisen_parameter": 2.2, "slope_cm-1_per_GPa": 4.0, "kinetic_energy_and_motion": "Ni 79%, Te 21%; stretches Ni–Te"}, {"frequency_cm-1": 142, "symmetry": "Ag", "allowed_in": "Raman", "gruneisen_parameter": 1.0, "slope_cm-1_per_GPa": 1.8, "kinetic_energy_and_motion": "Te 62%, Ni 38%"}, {"frequency_cm-1": 150, "symmetry": "Bu", "allowed_in": "infrared", "gruneisen_parameter": 2.4, "slope_cm-1_per_GPa": 4.7, "kinetic_energy_and_motion": "Ni 73%, Te 27%"}, {"frequency_cm-1": 156, "symmetry": "Ag", "allowed_in": "Raman", "gruneisen_parameter": 1.3, "slope_cm-1_per_GPa": 2.7, "kinetic_energy_and_motion": "Ni 83%, Te 17%"}, {"frequency_cm-1": 177, "symmetry": "Ag", "allowed_in": "Raman", "gruneisen_parameter": 2.06, "slope_cm-1_per_GPa": 4.8, "kinetic_energy_and_motion": "Te 72%, Ni 28%"}, {"frequency_cm-1": 179, "symmetry": "Au", "allowed_in": "infrared", "gruneisen_parameter": 0.55, "slope_cm-1_per_GPa": 1.3, "kinetic_energy_and_motion": "Ni 61%, Te 39%; stretches Ni–Te"}, {"frequency_cm-1": 180, "symmetry": "Bg", "allowed_in": "Raman", "gruneisen_parameter": 1.52, "slope_cm-1_per_GPa": 3.6, "kinetic_energy_and_motion": "Ni 79%, Te 21%"}, {"frequency_cm-1": 180, "symmetry": "Bu", "allowed_in": "infrared", "gruneisen_parameter": 0.97, "slope_cm-1_per_GPa": 2.3, "kinetic_energy_and_motion": "Ni 62%, Te 38%; stretches Ni–Te"}, {"frequency_cm-1": 186, "symmetry": "Ag", "allowed_in": "Raman", "gruneisen_parameter": 1.65, "slope_cm-1_per_GPa": 4.0, "kinetic_energy_and_motion": "Ni 85%"}, {"frequency_cm-1": 188, "symmetry": "Bu", "allowed_in": "infrared", "gruneisen_parameter": 2.03, "slope_cm-1_per_GPa": 5.0, "kinetic_energy_and_motion": "Ni 62%, Te 38%; stretches Ni–Te"}, {"frequency_cm-1": 196, "symmetry": "Au", "allowed_in": "infrared", "gruneisen_parameter": 1.86, "slope_cm-1_per_GPa": 4.8, "kinetic_energy_and_motion": "Ni 79%, Te 21%"}, {"frequency_cm-1": 214, "symmetry": "Ag", "allowed_in": "Raman", "gruneisen_parameter": 1.69, "slope_cm-1_per_GPa": 4.7, "kinetic_energy_and_motion": "Ni 69%, Te 31%; stretches Ni–Te"}, {"frequency_cm-1": 220, "symmetry": "Bu", "allowed_in": "infrared", "gruneisen_parameter": 1.05, "slope_cm-1_per_GPa": 3.0, "kinetic_energy_and_motion": "Ni 78%, Te 22%; stretches Ni–Te"}, {"frequency_cm-1": 222, "symmetry": "Bg", "allowed_in": "Raman", "gruneisen_parameter": 1.75, "slope_cm-1_per_GPa": 5.1, "kinetic_energy_and_motion": "Ni 83%, Te 17%; stretches Ni–Te"}, {"frequency_cm-1": 233, "symmetry": "Bu", "allowed_in": "infrared", "gruneisen_parameter": 1.12, "slope_cm-1_per_GPa": 3.4, "kinetic_energy_and_motion": "Ni 79%, Te 21%; stretches Ni–Te"}, {"frequency_cm-1": 238, "symmetry": "Ag", "allowed_in": "Raman", "gruneisen_parameter": 1.3, "slope_cm-1_per_GPa": 4.0, "kinetic_energy_and_motion": "Ni 84%, Te 16%; stretches Ni–Te"}], "bulk_modulus_GPa": 77, "percent_change_of_axes_for_1_percent_of_volume": {"a": 0.34, "b": 0.31, "c": 0.35}}, "ground_state": {"method": "r²SCAN", "program": "dft", "energy_above_hull_meV_per_atom": 13, "magnetic_order": "none"}, "notes_on_the_results": {"notes": ["If it's really a metal, free electrons largely hide the infrared lines.", "A separate calculation of its harmonic spectrum, by frozen waves, found no imaginary mode at its own wavevectors.", "The remaining notes are on the crystal's structure and ground state.", "The crystal lies 13 meV per atom above another structure of this formula, one built by analogy with a form of Ni₃Se₂, in space group R32."]}, "run_times": {"this_property": ["r²SCAN relaxation in a fixed cell, 7 runs (10 atoms, 512 k-points): from 15 s (2 steps) to 74 s (4 steps) on 16 vCPUs, summing to 4.7 min.", "r²SCAN DFPT Γ-point phonons with their ground state, 3 runs (10 atoms, 512 k-points): 44 to 87 min each on 16 vCPUs, summing to 3.5 h.", "Together these used 57 vCPU-hours."]}}